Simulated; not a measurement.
{"step": "CHCHO* → HCO* + CH*", "face": "Ni(111)", "about": "Part of a network of reactions for the thermal atomic layer deposition of Ni on itself. The slab was cut from the crystal at rev-vdW-DF2's lattice (a = 3.497 Å), and is 6.1 Å thick, with its lowest 50% of atoms held. It's a magnet in rev-vdW-DF2, with up to 0.7 μB on an atom, and the learned potentials that proposed its structures take no spin. In rev-vdW-DF2's tests of this slab with Cl, CO and an adatom, a finer k-mesh than the energies' moved an energy of adsorption by up to 0.01 eV (0.8%), a wider cell (where the site was the same) by 0.007 eV (0.4%), and more held layers by 0.01 eV (0.6%), where the percentages are of those energies' mean size. r²SCAN+rVV10 makes the clean slab a stronger magnet than rev-vdW-DF2 does (0.81 μB an atom against 0.65), and can stand apart on it: counted from CH₄ and H₂, it puts a C atom 0.48 eV higher, against at most 0.13 on the pure metals without spin.", "method": "Plane-wave PAW DFT in our DFT code. rev-vdW-DF2 made the structures and vibrations, from starts that learned potentials proposed, and r²SCAN+rVV10, optB88-vdW and RPBE are single points on those structures. optB88-vdW is close kin to rev-vdW-DF2, so their agreement shows little, and RPBE has no dispersion, so it binds large fragments too weakly. A star marks what is adsorbed. Each fragment is alone in its cell on a clean face, where a film that grows is crowded and rough. Energies are electronic, with no zero-point energy unless they say so. The slab is Ni64, with its lowest 32 atoms held, in a cell of 0.85 nm² by 22.5 Å, with a dipole correction. Its k-mesh is 2×2 shifted for structures and 3×3 shifted for energies, which are extrapolated from a Gaussian smearing of 0.2 eV. Each energy had a search for lower electronic states. rev-vdW-DF2's also tested for a magnet, and the other methods have spin only where it found one. Wavenumbers are with the slab held still, so by the reduced mass the stretch of a bond to one of its atoms is too low, by up to about half where that atom is much the lighter. Reactants and products are each at their lowest found, and apart, from runs that aren't among those timed here. Atoms count as bonded within 1.22 times the sum of their covalent radii plus 0.1 Å, and hollows of different stacking aren't told apart.", "search": "The learned potential PET-MAD began 18 scans and 40 guesses with the bonds half made, and refined the lowest, which it also tried at 24 other places. Another learned potential climbed from 32 copies of the lowest tops. DFT tried 2 of the lowest paths, and a lower one may exist. Moves between sites and conformers are taken to be faster than the step. One calculator jumped between all these structures, which is the likely cause of any warning on its trajectory's energy.", "known_errors": ["Against 15 barriers of small molecules on Ru, Rh, Ir and NiAl, derived from measurements (three are those of functionals that match molecular beams, one of them RPBE), the mean absolute error was 0.41 eV (46% of the mean size) in rev-vdW-DF2, 0.50 (55%) in r²SCAN+rVV10, 0.35 (39%) in optB88-vdW and 0.16 (18%) in RPBE. On average rev-vdW-DF2 put the 7 from the gas 0.56 eV (77%) too low, the 5 splittings on the surface 0.29 eV (31%) too low and the 3 recombinations 0.28 eV (22%) too high. In rev-vdW-DF2, 29 differences between them of over 0.2 eV (0.87 on average) were 58% off, and 86% had the right sign. So rev-vdW-DF2 missed our pass mark (0.2 eV and 25%, with differences under 50% off and 85% right in sign). RPBE met it. Trends between faces are barely tested. No measured case had a halogen, a precursor or a large ligand, or was on Mo or a silicide.", "A random 162 steps were searched again on PET-MAD alone, about three times as hard and from another seed. In rev-vdW-DF2 its top was over 0.1 eV lower (about 14% of a typical barrier) in 24, and that much higher in 11. Only 10 of the lower ones were converged saddles that lead to the products, and those were at most 0.5 eV lower.", "As a test of the program alone, VASP made r²SCAN+rVV10 single points on the same structures for 1099 steps of smaller fragments without spin. Its barriers differed from our DFT code's by a mean 0.004 eV (0.6% of their mean size), and by at most 0.03."], "outcome": "The top is a saddle that was converged on DFT's forces, with a negative curvature along its mode. DFT relaxations from its two sides gave the structures before and after it. Those could stop at 0.05 eV/Å, so either may be a shelf and no true minimum.", "top_above_the_reactants_eV": {"rev-vdW-DF2": 0.77, "r²SCAN+rVV10": 0.91, "optB88-vdW": 0.82, "RPBE": 0.85, "range": "0.14 eV, 17% of their mean size (0.14 eV without RPBE)"}, "reaction_energy_eV": {"rev-vdW-DF2": 0.09, "r²SCAN+rVV10": 0.4, "optB88-vdW": 0.11, "RPBE": 0.18, "range": "0.31 eV, 159% of their mean size (0.31 eV without RPBE)", "signs": "agree"}, "rates": {"about": "By transition-state theory, at kT/h over the highest in free energy of the top and the two sides, with no tunnelling, diffusion or count of equivalent paths. Where two fragments meet, a constant is per site, and is to be multiplied by both coverages. The adsorbate's atoms vibrate harmonically on a rigid slab, with imaginary modes and those under 50 cm⁻¹ raised to that, which understates the entropy of what is loosely bound.", "°C": [200, 300, 400], "forward": {"rev-vdW-DF2_zero_point_change_to_the_top_eV": -0.07, "rev-vdW-DF2_prefactor_over_the_top_at_300_°C_per_s": "2.5e+12", "log10_rate_constant_per_s": {"rev-vdW-DF2": [4.8, 6.2, 7.2], "r²SCAN+rVV10": [3.4, 5.0, 6.2], "optB88-vdW": [4.3, 5.8, 6.8], "RPBE": [4.0, 5.5, 6.5], "range": [1.4, 1.2, 1.0], "range_without_RPBE": [1.4, 1.2, 1.0]}}, "backward": {"rev-vdW-DF2_zero_point_change_to_the_top_eV": 0.01, "rev-vdW-DF2_prefactor_over_the_top_at_300_°C_per_s": "4.4e+12", "log10_rate_constant_per_s": {"rev-vdW-DF2": [5.2, 6.5, 7.4], "r²SCAN+rVV10": [7.1, 8.1, 8.7], "optB88-vdW": [5.0, 6.3, 7.3], "RPBE": [5.3, 6.6, 7.5], "range": [2.1, 1.8, 1.4], "range_without_RPBE": [2.1, 1.8, 1.4]}}}, "in_rev-vdW-DF2": {"apart": {"CHCHO*": "C to 3 Ni; O to 1 Ni", "CH*": "C to 3 Ni", "HCO*": "C to 2 Ni; O to 1 Ni"}, "along_the_path": {"before": {"eV_against_the_top_on_the_structures_mesh": -0.77, "parting_C1–C3_Å": 1.42, "bonded": "C to 3 Ni; O to 1 Ni"}, "top": {"eV_against_the_top_on_the_structures_mesh": 0.0, "parting_C1–C3_Å": 1.92, "bonded": "C to 3 Ni; C to 1 Ni; O to 1 Ni"}, "after": {"eV_against_the_top_on_the_structures_mesh": -0.55, "parting_C1–C3_Å": 2.79, "bonded": "C to 3 Ni; C to 2 Ni; O to 1 Ni"}}, "at_the_top": {"bonds_to_the_slab_Å": {"C1–Ni(s)": [1.86, 1.88, 1.9], "C3–Ni(s)": [1.89], "O5–Ni(s)": [1.99]}, "own_bonds_Å": {"C1–H2": 1.1, "C1–C3": 1.92, "C3–H4": 1.11, "C3–O5": 1.26}, "bader_charge_e": -0.68, "bader_charges_e": {"C1": -0.48, "H2": 0.09, "C3": 0.7, "H4": 0.07, "O5": -1.06}, "work_function_eV": {"clean": 5.33, "with_it": 4.94}, "d_band_centre_of_the_bonded_atoms_when_clean_eV": -1.46, "moment_of_the_cell_μB": {"clean": 41.45, "with_it": 40.04}, "largest_move_of_a_slab_atom_Å": 0.16, "wavenumbers_cm-1": "364i 141 221 323 373 421 520 551 614 774 903 1210 1364 2895 2955", "structure_Å": "C1 0.00 0.00 1.26; H2 -0.34 -0.04 2.31; C3 1.79 0.26 1.88; H4 1.77 0.96 2.73; O5 2.47 -0.80 2.00; Ni(s) -0.02 -1.41 0.04; Ni(s) -1.21 0.78 0.06; Ni(s) 1.31 0.81 0.14; Ni(s) 2.55 -1.42 0.11"}}, "run_times": ["a search for a fragment's poses with the learned potential PET-MAD (69 atoms): 419 s on 16 vCPUs (AMD EPYC).", "a search for a step's saddles with the learned potential PET-MAD (69 atoms): 1,216 s on 16 vCPUs (AMD EPYC).", "rev-vdW-DF2 search for a saddle and its ends in our DFT code, with the learned potential PET-MAD choosing the steps (69 atoms): 2,567 s on 16 vCPUs (Intel Xeon).", "rev-vdW-DF2 relaxation of a slab in our DFT code (64 atoms): 78 s on 16 vCPUs (AMD EPYC).", "rev-vdW-DF2 single point on a slab in our DFT code, with a search for lower electronic states, 3 runs (64 to 69 atoms): 145 to 168 s each on 16 vCPUs (AMD EPYC, Intel Xeon).", "r²SCAN+rVV10 single point on a slab in our DFT code, with a search for lower electronic states, 2 runs (64 to 69 atoms): 369 to 550 s each on 16 vCPUs (AMD EPYC, Intel Xeon).", "optB88-vdW single point on a slab in our DFT code, with a search for lower electronic states, 2 runs (64 to 69 atoms): 158 to 220 s each on 16 vCPUs (AMD EPYC, Intel Xeon).", "RPBE single point on a slab in our DFT code, with a search for lower electronic states, 2 runs (64 to 69 atoms): 132 to 316 s each on 16 vCPUs (AMD EPYC, Intel Xeon).", "searches for saddles and their ends with a learned potential, and not DFT (69 atoms): 15 s on one shared H100.", "rev-vdW-DF2 force constants of an adsorbate by finite differences in our DFT code (69 atoms): 702 s on 16 vCPUs (AMD EPYC)."]}